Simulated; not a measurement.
{"material": "amorphous AlN", "defect": "interstitial K", "method": "These results are calculated by density functional theory, in the hybrid HSE06 unless a key names another functional. The film is modelled by 6 periodic cells, with no surface, which were chosen from 12 for a low energy and a wide gap. First the learned potential PET-MAD-S 1.6 quenched them from the melt at about 100 K/ps, with springs to keep hot anions from pairing. r²SCAN then aged each by keeping whichever of over 100 local disturbances lowered it, and r²SCAN+rVV10 relaxed it to zero stress. Plain r²SCAN then relaxed its atoms once more. Each site is a random hollow of a cell. The film only relaxes about the defect, and isn't melted or annealed with it, so an impurity that was there during growth may be bonded otherwise. The search can move the defect by a bond or more, and to another place at each charge. Our plane-wave PAW DFT code relaxed each charge at fixed volume and spin, first in r²SCAN (500 eV) from distorted starts and from the neighbouring charges' structures, and then in HSE06 (450 eV) from the best of those, at the k-point (¼, ¼, ¼), with Γ too for the band edges. Spin–orbit coupling and zero-point motion are left out. Charged cells have Kumagai and Oba's correction, and vertical levels that of Gake et al., both in our own code, with the film's dielectric constants from perturbation theory in r²SCAN, at Γ in one to three of its cells.", "known_error": "In our tests, mostly on vacancies, H and main-group guests in oxides and nitrides, a site's thermodynamic level in HSE06 moved by 0.05 eV in VASP at the same structures (root mean square), by 0.2 in a cell four times as large, and by 0.2 with 60% more starts, which moved a mean of six sites by 0.1. Most hardly moved, and a few by 1 eV or more. Those starts moved HSE06's vertical levels by 0.4 eV, and formation energies in both HSE06 and r²SCAN by 0.2, apart from two sites in Si₃N₄. Where we compared them, HSE06's gaps of such cells lay from about 1.5 eV under measured ones (SiO₂ and AlN) to about 1 over (Nb₂O₅), so whether a level near an edge is in a real film's gap isn't settled.", "check_against_measurements": "We found no measured level of an identified defect in an amorphous nitride. In HSE06, eleven vertical levels in amorphous oxides were 0.9 eV from measured absorption, photoemission and detrapping energies (root mean square), which misses our bar of 0.6, though an absorption also has the attraction that these leave out. The error in a change was 1.2 eV, against 2.1 for predicting none. HSE06's thermodynamic levels in two silicate glasses failed against redox potentials in melts: under 80% of pairs were in order, and changes were worse than predicting none. A melt compensates each charge and these cells don't, and the errors follow the defect's charge, by about 1 eV for each unit.", "definitions": "A level is the Fermi level at which two relaxed charges are equal in energy, whatever barrier lies between them. A vertical level keeps the atoms of its first charge, and has no attraction between electron and hole. Each method's edges are its own highest filled and lowest empty levels of the same cell with nothing added. They can be tail states, and they and the film's own traps can lie on the miscoordinated atoms that a fast quench leaves. U is the level at which a charge gains an electron less that at which it loses one. It is given only at sites where every carrier is on or beside the defect, and the spin on the K changes in both steps with no bond between anions made or broken, so its mean needn't be the difference of the mean levels. A carrier counts as spread if under about half of it lies in a sphere of 15 atoms' volume. So small a cell can't hold a shallow, hydrogen-like state. A state with no unpaired electron is spin-restricted. Each method has its own state of each charge, which is the lowest that it found, except that one with a spread carrier has to be 0.7 eV lower to count, and one with a carrier trapped elsewhere 0.5 eV. Charges that weren't tried can be lower, as the film itself can trap further carriers. A bond is any contact within 0.45 Å of the covalent radii's sum that no third atom bridges at over 80°. Formation energies have the Fermi level at the method's own valence edge, and exchange atoms with bcc K. They leave out what the glass itself gained, where undoing the defect shows a gain. If the K held all the change, its formal valence would be the charge. An atom's spin or share is that in its Voronoi cell.", "charges_tried": ["+1", "0"], "site": "4 of 6", "place_angstrom": [9.96, 8.29, 9.21], "the_host_cells_atoms_by_number_of_bonds_in_r2scan": {"Al": {"3": 1, "4": 46, "5": 7}, "N": {"3": 2, "4": 48, "5": 4}}, "structure_before_relaxing_made_from_the_r2scan_host": {"lattice_angstrom": [[10.64, 0.032, 0.076], [0.032, 10.43, -0.013], [0.077, -0.012, 10.576]], "positions_angstrom": {"Al1": [0.08, 3.07, 1.51], "Al2": [3.07, 3.38, 2.06], "Al3": [7.61, 7.32, 9.14], "Al4": [1.9, 0.42, 2.37], "Al5": [6.91, 9.7, 7.5], "Al6": [1.07, 4.01, 9.24], "Al7": [3.05, 5.89, 10.3], "Al8": [10.5, 1.34, 9.67], "Al9": [6.31, 9.8, 10.33], "Al10": [8.02, 2.43, 0.24], "Al11": [1.27, 5.25, 1.97], "Al12": [1.9, 6.52, 4.48], "Al13": [4.07, 3.33, 9.37], "Al14": [9.0, 4.56, 8.73], "Al15": [5.57, 10.04, 2.49], "Al16": [0.2, 6.33, 6.88], "Al17": [3.34, 9.03, 0.44], "Al18": [6.84, 1.03, 5.59], "Al19": [6.19, 1.98, 8.67], "Al20": [9.83, 1.32, 5.18], "Al21": [0.32, 9.42, 4.92], "Al22": [7.14, 7.57, 1.67], "Al23": [8.48, 9.58, 3.5], "Al24": [8.55, 4.41, 5.58], "Al25": [6.03, 8.56, 4.52], "Al26": [3.07, 5.5, 7.19], "Al27": [9.64, 6.77, 3.81], "Al28": [3.93, 2.73, 6.53], "Al29": [3.9, 0.07, 8.43], "Al30": [5.58, 2.26, 0.91], "Al31": [10.1, 0.77, 2.19], "Al32": [7.27, 4.97, 2.44], "Al33": [9.98, 9.31, 7.76], "Al34": [0.58, 8.18, 1.86], "Al35": [7.62, 2.28, 3.06], "Al36": [5.61, 3.94, 4.78], "Al37": [4.65, 7.67, 8.6], "Al38": [6.13, 4.9, 7.8], "Al39": [1.31, 8.48, 9.44], "Al40": [6.55, 5.11, 10.47], "Al41": [1.56, 1.09, 7.09], "Al42": [4.76, 6.52, 5.56], "Al43": [9.36, 9.02, 0.22], "Al44": [3.12, 8.49, 3.56], "Al45": [0.72, 3.85, 6.39], "Al46": [4.42, 5.67, 2.53], "Al47": [8.21, 7.48, 5.93], "Al48": [4.45, 10.44, 5.56], "Al49": [2.36, 1.4, 10.29], "Al50": [4.65, 2.03, 3.53], "Al51": [9.65, 6.08, 0.57], "Al52": [1.67, 2.32, 4.13], "Al53": [2.36, 8.47, 6.65], "Al54": [8.63, 2.49, 7.47], "N55": [3.01, 5.25, 1.38], "N56": [9.71, 9.47, 2.03], "N57": [10.6, 0.18, 6.51], "N58": [4.95, 9.48, 0.95], "N59": [7.79, 4.22, 7.28], "N60": [4.72, 4.62, 6.38], "N61": [1.64, 5.47, 5.97], "N62": [10.68, 4.83, 8.02], "N63": [0.83, 1.36, 0.94], "N64": [3.75, 7.24, 6.98], "N65": [3.74, 6.7, 3.94], "N66": [1.8, 8.37, 4.89], "N67": [5.96, 6.11, 1.59], "N68": [8.29, 8.37, 7.62], "N69": [3.0, 1.65, 3.05], "N70": [4.53, 3.91, 3.27], "N71": [0.29, 4.58, 0.42], "N72": [9.78, 2.97, 5.95], "N73": [6.18, 9.81, 5.86], "N74": [5.14, 1.95, 5.31], "N75": [9.07, 2.22, 1.83], "N76": [2.22, 9.07, 2.0], "N77": [7.67, 8.48, 10.61], "N78": [9.43, 6.05, 5.59], "N79": [1.22, 3.64, 2.88], "N80": [6.49, 6.97, 5.33], "N81": [6.93, 3.66, 1.12], "N82": [2.08, 2.57, 5.98], "N83": [2.85, 4.7, 8.9], "N84": [5.98, 6.44, 8.87], "N85": [4.34, 1.9, 8.16], "N86": [7.38, 3.95, 4.11], "N87": [0.79, 7.99, 7.64], "N88": [1.35, 2.11, 8.81], "N89": [9.18, 2.68, 9.31], "N90": [6.01, 1.41, 2.54], "N91": [8.37, 5.76, 9.91], "N92": [7.35, 1.2, 7.38], "N93": [10.2, 10.01, 9.45], "N94": [0.72, 6.65, 3.0], "N95": [8.64, 6.3, 2.25], "N96": [5.84, 3.79, 9.25], "N97": [2.64, 10.11, 9.72], "N98": [5.47, 9.42, 8.65], "N99": [0.48, 0.73, 3.77], "N100": [3.13, 7.59, 9.82], "N101": [10.71, 7.64, 0.24], "N102": [6.7, 1.21, 10.29], "N103": [3.04, 10.24, 6.79], "N104": [3.68, 2.52, 0.43], "N105": [9.35, 8.5, 4.69], "N106": [8.22, 0.94, 4.32], "N107": [6.93, 8.87, 2.96], "N108": [4.47, 9.58, 3.95], "K109": [9.96, 8.29, 9.21]}}, "gap_in_hse06_ev": 3.6, "gap_in_r2scan_ev": 2.86, "levels": [{"charges": "+1/0", "above_valence_edge_in_hse06_ev": 2.69, "below_conduction_edge_in_hse06_ev": 0.91, "above_valence_edge_in_r2scan_ev": 2.03, "notes_on_hse06": ["Here a carrier lies mainly on the film's atoms beyond the defect's first neighbours at charge 0, in a trap that the film has anyway or that the defect made."]}], "gained_by_the_glass_itself_in_hse06_ev": 0.15, "gained_by_the_glass_itself_in_r2scan_ev": 0.15, "states_in_hse06": [{"charge": "+1", "unpaired_electrons": 0, "lowest_of_the_charges_tried_at_fermi_levels": "below 2.69 eV", "formation_energy_in_r2scan_ev": 1.99, "correction_included_in_hse06_ev": 0.35, "bonds_of_the_added_K": "N at 2.38, N at 2.47, N at 2.52, N at 2.60, N at 2.69, N at 2.74, N at 3.09 Å", "unpaired_electrons_tried_in_either_method": [0], "starts": {"HSE06": 1, "r²SCAN": 9}, "largest_force_ev_per_angstrom": 0.02, "relaxed_positions_of_atoms_that_moved_over_0.15_angstrom": {"Al6": [1.14, 3.81, 9.12], "Al7": [4.33, 6.18, 10.94], "Al22": [6.51, 7.94, 1.46], "Al39": [1.01, 8.91, 9.48], "Al40": [6.73, 5.04, 10.36], "Al46": [4.37, 5.58, 2.76], "N58": [5.11, 9.33, 1.04], "N67": [5.79, 6.17, 1.49], "N83": [2.86, 4.31, 8.51], "N88": [1.32, 1.95, 8.79], "N95": [8.76, 6.08, 2.31], "N100": [3.68, 7.51, 10.05], "K109": [12.34, 6.33, 9.59]}}, {"charge": "0", "unpaired_electrons": 1, "carriers": "some trapped elsewhere in the film", "lowest_of_the_charges_tried_at_fermi_levels": "above 2.69 eV", "formation_energy_in_r2scan_ev": 4.01, "bonds_of_the_added_K": "N at 2.40, N at 2.50, N at 2.58, N at 2.61, N at 2.74, N at 2.79, N at 3.08 Å", "shortest_new_or_shortened_unbridged_contacts_between_the_films_cations": ["Al7–Al40 at 2.59 Å"], "atoms_with_most_spin": [{"atom": "Al7", "spin": 0.36, "from_the_added_atom_angstrom": 3.0, "bonds": "N at 1.76, N at 1.83, N at 1.99, Al at 2.59 Å"}, {"atom": "Al40", "spin": 0.13, "from_the_added_atom_angstrom": 5.1, "bonds": "N at 1.89, N at 1.91, N at 1.98, N at 2.11, Al at 2.59 Å"}], "unpaired_electrons_tried_in_either_method": [1], "starts": {"HSE06": 2, "r²SCAN": 20}, "largest_force_ev_per_angstrom": 0.016, "relaxed_positions_of_atoms_that_moved_over_0.15_angstrom": {"Al6": [1.16, 3.79, 9.1], "Al7": [4.39, 6.0, 10.98], "Al15": [5.57, 10.17, 2.58], "Al22": [6.47, 7.95, 1.5], "Al26": [3.12, 5.42, 7.07], "Al28": [3.85, 2.8, 6.74], "Al37": [4.79, 7.6, 8.63], "Al38": [6.22, 4.85, 7.67], "Al39": [1.0, 8.9, 9.49], "Al40": [6.65, 4.99, 10.23], "Al46": [4.35, 5.62, 2.85], "N55": [3.08, 5.26, 1.54], "N58": [5.11, 9.37, 1.06], "N65": [3.75, 6.8, 4.09], "N67": [5.78, 6.23, 1.72], "N83": [2.89, 4.24, 8.42], "N84": [6.15, 6.38, 8.72], "N85": [4.35, 1.78, 8.26], "N88": [1.32, 1.92, 8.78], "N95": [8.79, 6.05, 2.3], "N96": [5.98, 3.67, 9.05], "N100": [3.81, 7.43, 10.14], "K109": [12.43, 6.32, 9.63]}}]}